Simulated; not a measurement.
{"property": "XPS core-level shifts at a defect", "host": "monoclinic ZrO₂", "formula": "ZrO2", "space_group": "P2_1/c", "defect": "Mg on a site of Zr next to Ti on a site of Zr", "symbol": "Mg_Zr–Ti_Zr(0)", "charge": 0, "series": ["Core-level shifts of Ti in monoclinic ZrO₂", "Core-level shifts of Mg in monoclinic ZrO₂", "Core-level shifts of the host's atoms around a guest on a site of Zr next to Ti on a site of Zr in monoclinic ZrO₂"], "method": "Every value is calculated by DFT, and not measured, in the plane-wave PAW program VASP 6.6.1. The cell has 144 sites, on a lattice from r²SCAN in our DFT code, with one mean-value k-point, a cutoff of 410 eV and the PAW files Mg_GW, O, Ti_sv and Zr_sv. The start is the lowest state of this charge in an earlier search of many sites, shapes and spins, in r²SCAN and HSE06. Its relaxation is in the meta-GGA r²SCAN, as a closed shell. That state's bonds, charges and core levels are used to choose at most three atoms, within 5.5 Å of the defect. On that structure, r²SCAN, the screened hybrid HSE06 and the GGA PBEsol give each one's binding energy as the difference of two total energies (ΔSCF), without and with a whole core hole. Its electron leaves the cell, the valence electrons relax, and the atoms and the other core electrons are held. The hole has no spin, and there is no spin–orbit coupling. Such an energy holds a constant of the PAW file, so only its shift is given, from a reference in the same supercell. Our own code aligns each cell with the perfect one by its far atoms' core levels, and takes out the potential of a charged defect's images, as Kumagai and Oba's point charges (Phys. Rev. B 89, 195205) in the crystal's calculated static permittivity. Bader charges are from critic2, with the smooth valence density summed in the whole density's basins, so they can differ from all-electron ones. The warm-ups start from neutral atoms' density, which in a charged cell draws a harmless warning from VASP's mixer (BRMIX).", "definitions": "A positive shift is to a higher binding energy. It's that between two peaks of one sample, with one Fermi level, in the limit of few defects. A defect that moves the Fermi level also moves all the peaks together, which isn't counted. A charged defect's own potential is counted, with no screening by free carriers or by a nearby defect of the other sign. The initial-state part is from the Kohn–Sham core level in the ground state, and the screening part is the rest, which is negative where the electrons screen the hole better than at the reference. The final state is the one that an SCF with a closed shell reached, and there are no satellites, widths or intensities. Few atoms lie beside a dilute defect, so a shift doesn't show that its peak could be seen. A small v is a vacancy.", "lab_check": "This method missed its lab check, whose mark was a mean miss of 25%. On 36 shifts of a host's atom with one or two known bonds changed, r²SCAN's mean miss was 0.63 eV, or 56% of the measured shifts' mean size (59% in HSE06 and 52% in PBEsol). Of the 34 that were measured at 0.3 eV or more, it gave 33 the right sign and 1 almost no shift, but it gave the smaller shift of Si–H in silicon the wrong sign. All are lines of O, C, Si, Ge or As, so no metal's line was checked, and none was measured at a lone defect in a bulk crystal. They are of the same bond at a surface, at an interface or in a film, where its strain, screening and charge differ. Our shift was too large in 13 of the 14 where our defect was charged (mostly O–H), and too small in 15 of the 22 where it was neutral. On 6 shifts between two forms of a guest, mostly in heavily doped or implanted samples, r²SCAN's mean miss was 2.55 eV (89%), with every sign right. Most of that miss is from two shifts in SiO₂ between forms of opposite charge, which it made about 2.5 times too large.", "known_error": "In our tests in r²SCAN, a cell about twice as large moved 35 shifts at 16 charged defects by a mean 0.02 eV (1.5% of their mean size) and at most 0.08, and 12 shifts at 6 neutral ones by a mean 0.04 eV (6%) and at most 0.15, at a deep defect in silicon. A cutoff of 600 eV with harder PAW files for the light elements moved 20 shifts by a mean 0.01 eV (0.7%). Like atoms' core levels in the perfect cells differ by up to 0.04 eV, and mostly by under 0.01, so a shift of under 0.1 eV means little. Searching 61 defects again, with three times the random moves, found a lower state at 7 of their 183 stable charges (4%).", "notes": ["In our test on one pair of gas molecules, the frozen core of this PAW file for Mg made the Mg 2p shift 13% larger than all-electron ΔSCF's in PySCF."], "lines": [{"line": "Ti 2p", "atom": "Ti1", "which": "the defect's own Ti", "neighbours_in_r²SCAN": "7 O at 1.81 to 2.47 Å", "Bader_charge_in_r²SCAN_e": 2.3, "against": "the line of Ti_Zr(0) in the same crystal", "shift_eV": {"r²SCAN": -0.2, "HSE06": -0.23, "PBEsol": -0.2}, "agreement_between_methods": "The three methods agree on the sign. They span 0.03 eV, or 14% of their mean size.", "parts_in_r²SCAN_eV": {"initial_state": -0.35, "screening": 0.15}, "alignment_and_images_included_in_r²SCAN_eV": -0.1, "reference_sites_in_r²SCAN": [{"neighbours": "7 O at 1.88 to 2.33 Å", "Bader_charge_e": 2.31}]}, {"line": "Mg 2p", "atom": "Mg2", "which": "the defect's own Mg", "neighbours_in_r²SCAN": "7 O at 2.02 to 2.38 Å", "Bader_charge_in_r²SCAN_e": 1.71, "against": "the line of Mg_Zr(-2) in the same crystal", "shift_eV": {"r²SCAN": 0.65, "HSE06": 0.7, "PBEsol": 0.61}, "agreement_between_methods": "The three methods agree on the sign. They span 0.09 eV, or 14% of their mean size.", "parts_in_r²SCAN_eV": {"initial_state": 0.64, "screening": 0.01}, "alignment_and_images_included_in_r²SCAN_eV": 0.27, "reference_sites_in_r²SCAN": [{"neighbours": "7 O at 2.02 to 2.52 Å", "Bader_charge_e": 1.71}]}, {"line": "O 1s", "atom": "O7", "which": "the O whose bonds the defect changes most, or one of several such, which is on or near a site of its own, 2.0 Å from the nearest part of the defect", "neighbours_in_r²SCAN": "1 O at 1.50 Å, 1 Mg at 2.04 Å and 1 Zr at 2.22 Å", "Bader_charge_in_r²SCAN_e": -0.75, "against": "the line of O on the same kind of site in the perfect crystal", "note": "With the hole the lowest empty level lies only 0.19 eV in PBEsol above the highest filled one, at this k-point, and the far atoms feel only part of the charge that they do of a hole in the perfect crystal (73% in PBEsol). So some charge may have fallen towards that hole, or another final state may lie close by, and this shift is less sure.", "shift_eV": {"r²SCAN": 2.23, "HSE06": 2.37, "PBEsol": 2.07}, "shift_from_the_mean_line_of_all_its_sites_eV": {"r²SCAN": 2.01, "HSE06": 2.12, "PBEsol": 1.84}, "agreement_between_methods": "The three methods agree on the sign. They span 0.30 eV, or 13% of their mean size.", "parts_in_r²SCAN_eV": {"initial_state": 1.96, "screening": 0.27}, "alignment_and_images_included_in_r²SCAN_eV": -0.15, "reference_sites_in_r²SCAN": [{"share": 0.5, "neighbours": "4 Zr at 2.15 to 2.27 Å", "Bader_charge_e": -1.36, "shift_from_the_mean_eV": 0.22}, {"is_this_atom's": true, "share": 0.5, "neighbours": "3 Zr at 2.05 to 2.16 Å", "Bader_charge_e": -1.3, "shift_from_the_mean_eV": -0.22}]}], "structure_in_r²SCAN": {"shape": "One Ti lies on a 7-fold site of Zr, with 7 O at 1.81 to 2.47 Å. One Mg lies on a 7-fold site of Zr, with 7 O at 2.02 to 2.38 Å. Those two atoms are 3.72 Å apart. Of the host's other atoms, these have drawn together: O–O from 2.80 to 1.50 Å. Of the host's other atoms, these have drawn apart: Zr–O from 2.16 to 3.01 Å.", "largest_force_eV_per_Å": 0.03, "triplet_above_the_closed_shell_at_this_structure_and_k_point_eV": 3.14, "nearest_and_most_shifted_atoms": {"columns": "atom, x, y and z (Å from the defect's middle), Bader charge (e), and initial-state shift (eV; Mg 2p, O 1s, Ti 2p and Zr 3d) from its own site in the perfect crystal, or for one of the defect's own atoms from its reference", "rows": ["Ti1 -1.425 1.170 0.239 +2.30 -0.35", "Mg2 1.425 -1.170 -0.239 +1.71 +0.64", "O3 -0.440 -0.138 -0.535 -1.21 +0.15", "O4 0.096 2.306 0.498 -1.23 +0.16", "O5 -0.803 0.557 2.043 -1.25 +0.13", "O6 2.060 0.103 1.199 -1.39 -0.40", "O7 0.215 -2.814 -0.286 -0.75 +1.96", "O8 2.483 0.154 -1.468 -1.38 -0.25", "O9 -2.194 2.580 -1.148 -1.33 -0.08", "O10 -3.058 0.108 1.130 -1.34 -0.09", "O11 0.319 -2.390 -1.718 -0.78 +2.33", "O12 2.923 -2.545 -1.281 -1.37 -0.37", "O13 -2.650 2.760 1.439 -1.33 -0.19", "O14 2.423 -2.524 1.446 -1.36 -0.18", "O15 -2.783 0.077 -1.511 -1.31 -0.09", "Zr16 3.596 1.168 0.183 +2.66 -0.11", "Zr17 1.840 -3.627 -2.814 +2.66 +0.20", "O18 -2.654 5.339 -1.423 -1.35 +0.25"]}, "references": {"Mg_Zr(-2)": "One Mg lies on a 7-fold site of Zr, with 7 O at 2.02 to 2.52 Å.", "Ti_Zr(0)": "One Ti lies on a 7-fold site of Zr, with 7 O at 1.88 to 2.33 Å."}, "primitive_cell_Å": ["5.1534 0.0000 -0.0098", "0.0000 5.2249 0.0000", "-0.8617 0.0000 5.2606"], "supercell_matrix": [[-1, -2, -1], [1, -2, 1], [-2, 1, 1]], "nearest_image_Å": 12.5}, "run_times": ["r²SCAN relaxation in VASP, with core levels and a triplet's single point, 3 runs (144 atoms): 619 to 1,765 s each on 16 vCPUs (AMD EPYC).", "r²SCAN relaxation of the perfect cell in VASP, with core levels and Bader charges (144 atoms): 405 s on 16 vCPUs (AMD EPYC).", "r²SCAN single point in VASP, and its Bader charges in critic2, 4 runs (144 atoms): 195 to 312 s each on 16 vCPUs (AMD EPYC, Intel Xeon).", "r²SCAN single points without a core hole and with each, in VASP, from a semilocal warm-up, 4 runs (144 atoms): 358 to 1,216 s each on 16 vCPUs (AMD EPYC, Intel Xeon).", "HSE06 single point without a core hole, in VASP, from a semilocal warm-up, 4 runs (144 atoms): 667 to 1,435 s each on 16 vCPUs (AMD EPYC, Intel Xeon).", "HSE06 single point with a core hole, in VASP, from a semilocal warm-up, 7 runs (144 atoms): 1,014 to 9,745 s each on 16 vCPUs (AMD EPYC, Intel Xeon).", "PBEsol single points without a core hole and with each, in VASP, from a semilocal warm-up, 4 runs (144 atoms): 213 to 698 s each on 16 vCPUs (AMD EPYC, Intel Xeon).", "PBEsol single point without a core hole, in VASP, from a semilocal warm-up (144 atoms): 140 s on 16 vCPUs (AMD EPYC)."]}